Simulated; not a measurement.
{"formula": "Au2MnAl", "space_group": "Fm-3m", "property": "surface energy and work function", "of": {"face": "(1 0 0)", "termination": "half a plane of Au, with MnAl at 1.59 Å beneath it as cut"}, "method": {"name": "r²SCAN on a slab", "program": "dft"}, "notes": ["The cut leaves half of one plane on each side, and a face that ends in a whole plane can have very different values.", "The cut breaks 19.7 Au–Al (2.76 Å), 19.7 Au–Au (3.18 Å), 19.7 Au–Mn (2.76 Å) and 9.9 Mn–Al (3.18 Å) bonds per nm², for the two new faces together.", "The slab is bare and stoichiometric. A learned potential (PET-OMat) chose its cut and starting positions, from which r²SCAN relaxed it.", "The values leave out spin–orbit coupling.", "The remaining notes are on the crystal's structure and ground state.", "r²SCAN can give a metal moments that are too large, or that the real one lacks, and can choose the wrong order."], "caution": "Some of these results are doubtful; see the notes after them.", "values": {"surface_energy_J_per_m2": null, "work_function_eV": null}, "structure": {"cell": {"a": 6.366}, "sites": [["Au", "8c", 0.25, 0.25, 0.25], ["Mn", "4a", 0, 0, 0], ["Al", "4b", 0.5, 0.5, 0.5]], "relaxed_in": "r²SCAN", "starting_structure": "a calculated one from the Materials Project", "slab": {"atoms": 32, "thickness_A": 12.7, "surface_cell": {"a": 4.5, "b": 9.0, "gamma": 90.0}}}, "ground_state": {"method": "r²SCAN", "program": "dft", "energy_above_hull_meV_per_atom": 16, "magnetic_order": "ferromagnetic"}, "notes_on_the_results": {"notes": ["More than 3.5 Å below the face, neighbouring atoms move 0.5 Å against each other as the slab relaxes, so it may no longer be a piece of this crystal. So its figures are unreliable, and none is given as a value."], "on_the_method": {"known_error": "None applies, since it gives no value."}}, "run_times": {"this_property": ["The learned potential PET-OMat, first guess at the structure, which DFT may not use (4 atoms): 9 s on 4 vCPUs (AMD EPYC).", "The learned potential PET-OMat, screening and relaxations of candidate slabs, 3 runs (at most 96 atoms): from 26 s (1 face) to 1.9 min (8 faces) on 16 vCPUs, summing to 2.9 min.", "r²SCAN relaxation in a fixed cell, 6 runs (spin-polarised, cell with vacuum): from 18 s (12 atoms, 64 k-points, 4 steps) to 3.7 min (32 atoms, 32 k-points, 5 steps) on 16 vCPUs (AMD EPYC), summing to 8.3 min.", "r²SCAN single point, 8 runs (spin-polarised): from 20 s (12 atoms, 144 k-points, cell with vacuum) to 3.0 min (32 atoms, 72 k-points, cell with vacuum) on 16 vCPUs (AMD EPYC), summing to 9.6 min.", "r²SCAN single point, 3 runs (4 atoms, spin-polarised): from 41 s (2,592 k-points) to 1.7 min (3,132 k-points) on 4 vCPUs (AMD EPYC), summing to 3.2 min.", "Together these used 5.8 vCPU-hours.", "These runs were for 6 cuts of its faces together."]}}